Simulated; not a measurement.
{"formula": "Sc6Ru5Au", "space_group": "Immm", "property": "Mössbauer parameters", "of": {"nucleus": "99Ru"}, "method": {"name": "r²SCAN", "program": "dft", "known_error": "In our tests its isomer shifts missed 11 measured ones by 0.06 mm/s on average, of a range of 1.9."}, "notes": ["The parameters are for atoms at rest. Velocities are for the γ ray of 89.4 keV. The coupling is eQVzz, for the excited level's tabulated quadrupole moment Q of +231 mb (Stone, IAEA, INDC(NDS)-0833, 2021). A site's number counts its element's sites in the structure's order.", "The isomer shift is against Ru metal, from the density at the nucleus by a straight line that is fitted to the measured shifts of 11 sites. Four of those are complex ions, which we calculated in salts of our own choice. We haven't compared this nucleus's calculated couplings with measured ones.", "Spin–orbit coupling is left out, which can move the gradients at and beside Au. In our tests it moved some heavy elements' by next to nothing, and Bi's in Bi₂Se₃ by over half."], "structure": {"cell": {"a": 4.556, "b": 6.456, "c": 13.604}, "sites": [["Sc", "4g", 0, 0.2372, 0], ["Sc", "8l", 0, 0.2566, 0.3287], ["Ru", "2b", 0, 0.5, 0.5], ["Ru", "4i", 0, 0, 0.167], ["Ru", "4j", 0.5, 0, 0.3356], ["Au", "2c", 0.5, 0.5, 0]], "relaxed_in": "r²SCAN", "starting_structure": "a calculated one from the Alexandria database"}, "values": {"sites": {"Ru1": {"isomer_shift_mm_per_s": -0.14, "quadrupole_coupling_mm_per_s": 0.62, "Vzz_1e21_V_per_m2": 8.01, "asymmetry": 0.3, "Vzz_axis": "along b"}, "Ru2": {"isomer_shift_mm_per_s": -0.12, "quadrupole_coupling_mm_per_s": -0.05, "Vzz_1e21_V_per_m2": -0.67, "asymmetry": 0.57, "Vzz_axis": "along a"}, "Ru3": {"isomer_shift_mm_per_s": -0.16, "quadrupole_coupling_mm_per_s": -0.23, "Vzz_1e21_V_per_m2": -2.96, "asymmetry": 0.79, "Vzz_axis": "along b"}}, "mean_isomer_shift_mm_per_s": -0.14}, "ground_state": {"method": "r²SCAN", "program": "dft", "energy_above_hull_meV_per_atom": 0, "magnetic_order": "none"}, "notes_on_the_results": {"notes": ["At Ru2, a coarser mesh of k-points changes the quadrupole coupling by 0.01 mm/s.", "By Löwdin's projections, Ru1's d orbitals hold 7.64 electrons, and dxy + dx²−y² − (dxz + dyz)/2 − dz² is −0.01, with z along the axis of Vzz; Ru2's d orbitals hold 7.60 electrons, and dxy + dx²−y² − (dxz + dyz)/2 − dz² is 0.00, with z along the axis of Vzz; Ru3's d orbitals hold 7.65 electrons, and dxy + dx²−y² − (dxz + dyz)/2 − dz² is 0.00, with z along the axis of Vzz. These counts move charge from anions to cations, so they compare only between sites with like neighbours, and to about 0.03 electron. A positive imbalance makes Vzz more positive, but uneven p orbitals, which aren't counted, often outweigh it."]}, "run_times": {"this_property": ["r²SCAN single point with electric field gradients, 2 runs (12 atoms): 10 s (480 k-points) and 18 s (960 k-points) on 16 vCPUs (AMD EPYC).", "r²SCAN single point (12 atoms, 480 k-points): 17 s on 16 vCPUs (AMD EPYC).", "Together these used 12 vCPU-minutes."]}}